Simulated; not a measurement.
{"formula": "Na4SrBr6", "space_group": "Cmcm", "property": "electric field gradients and quadrupole couplings", "method": {"name": "r²SCAN+rVV10", "program": "dft", "known_error": "In our tests on 74 crystals, 83 quadrupole couplings of various elements lay typically 10% from the measured ones, and within 25% four times in five, though small ones can be far off."}, "notes": ["The gradients are for atoms at rest. Vzz is the tensor's principal value of largest size. A coupling is the size of eQVzz/h, for the isotope's tabulated quadrupole moment Q (Stone, IAEA, INDC(NDS)-0833, 2021). A site's number counts its element's sites in the structure's order.", "The remaining notes are on the crystal's structure and ground state.", "The gap of a halide in r²SCAN+rVV10 is typically 25 to 35% too narrow, by our tests."], "caution": "Some of these results are doubtful; see the notes after them.", "values": {"sites": {"Na1": {"Vzz_1e21_V_per_m2": -0.21, "asymmetry": 0.46, "isotope": "23Na", "quadrupole_coupling_size_MHz": 0.518, "highest_NQR_line_MHz": 0.268}, "Na2": {"Vzz_1e21_V_per_m2": -0.138, "asymmetry": 0.45, "isotope": "23Na", "quadrupole_coupling_size_MHz": 0.348, "highest_NQR_line_MHz": 0.18}, "Sr": {"Vzz_1e21_V_per_m2": 3.71, "asymmetry": 0.86, "isotope": "87Sr", "quadrupole_coupling_size_MHz": 27.4, "highest_NQR_line_MHz": 4.28}, "Br1": {"Vzz_1e21_V_per_m2": -1.39, "asymmetry": 0.81, "Vzz_axis": "at 56° to its shortest bond (to Na)", "isotope": "79Br", "quadrupole_coupling_size_MHz": 10.4, "highest_NQR_line_MHz": 5.74}, "Br2": {"Vzz_1e21_V_per_m2": 3.81, "asymmetry": 0.31, "Vzz_axis": "along b", "isotope": "79Br", "quadrupole_coupling_size_MHz": 28.5, "highest_NQR_line_MHz": 14.5}, "Br3": {"Vzz_1e21_V_per_m2": 1.62, "asymmetry": 0.47, "Vzz_axis": "at 80° to its shortest bond (to Na)", "isotope": "79Br", "quadrupole_coupling_size_MHz": 12.1, "highest_NQR_line_MHz": 6.28}, "Br4": {"Vzz_1e21_V_per_m2": -8.31, "asymmetry": 0.11, "Vzz_axis": "at 17° to its shortest bond (to Na)", "isotope": "79Br", "quadrupole_coupling_size_MHz": 62.0, "highest_NQR_line_MHz": 31.1}}}, "structure": {"cell": {"a": 4.187, "b": 13.692, "c": 21.001}, "sites": [["Na", "8f", 0, 0.0926, 0.1254], ["Na", "8f", 0, 0.3596, 0.0388], ["Sr", "4c", 0, 0.8404, 0.25], ["Br", "4a", 0, 0, 0], ["Br", "4c", 0, 0.1799, 0.25], ["Br", "8f", 0, 0.2699, 0.5889], ["Br", "8f", 0, 0.4485, 0.1637]], "relaxed_in": "r²SCAN+rVV10", "starting_structure": "a calculated one from the Alexandria database"}, "ground_state": {"method": "r²SCAN+rVV10", "program": "dft", "energy_above_hull_meV_per_atom": 10, "magnetic_order": "none"}, "notes_on_the_results": {"notes": ["By Löwdin's projections, Br2's p orbital along the axis of Vzz holds 1.83 electrons, and the two across it 1.86 each on average; Br3's p orbital along the axis of Vzz holds 1.90 electrons, and the two across it 1.91 each on average; Br4's p orbital along the axis of Vzz holds 1.90 electrons, and the two across it 1.84 each on average. These counts move charge from anions to cations, so they compare only between sites with like neighbours, and to about 0.03 electron. In our tests an imbalance of under 0.2 electron followed the gradient poorly.", "Where the asymmetry is near 1, Vzz's sign and axis say little."]}, "run_times": {"this_property": ["r²SCAN+rVV10 single point with electric field gradients (22 atoms, 96 k-points): 8 s on 16 vCPUs (AMD EPYC).", "r²SCAN+rVV10 single point (22 atoms, 96 k-points): 20 s on 16 vCPUs (Intel Xeon).", "Together these used 7.5 vCPU-minutes."]}}